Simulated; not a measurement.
{"material": "amorphous As₂₆Te₇₄", "family": "selector and phase-change alloys", "design": {"base": "Te", "second": "As", "second_percent": 26, "third": null, "third_percent": 0, "fourth": null, "fourth_percent": 0}, "nominal_atomic_percent": {"As": 26.0, "Te": 74.0}, "method": "One cell of this glass. A learned potential (a NEP) made a melt of about 100 atoms at 1400 K. The DFT code then cooled it on r²SCAN+rVV10's own forces, from 1200 to 300 K at 14 K/ps under 0.3 GPa, at Γ, with large-core PAW datasets, a cutoff of 300 eV, a smearing of 0.15 eV, steps of 12 fs and a loose convergence of the electrons. It then relaxed the atoms and the volume at 0 K, with its usual datasets. One cell's values scatter about the glass's. The load was chosen to bring six trial glasses near their measured densities when a learned potential cooled them. So fast a quench leaves more disorder than a real glass has, and the composition may really crystallise or unmix. The DFT code calculated the cells in r²SCAN+rVV10 at Γ, without spin. A cell counts as relaxed if no force is over 0.15 eV/Å. A learned potential proposes how the ions follow a strain or a field, and directions in which it slides are pinned. That can leave one cell's modulus a fifth too high. The moduli are Voigt's averages, an upper bound. Neighbours are counted within 0.4 Å of the sum of their covalent radii but not across four-membered rings, and their means are over the atoms. The mean bond length averages each kind of bond's median. The formation energy is from the elements' crystals, in the same build and at the same cutoff but on their own k-meshes, with no correction. The electrons' responses are plain r²SCAN's. ε∞ and the Born charges are by perturbation theory, on a shifted 2×2×2 mesh. The spectrum is the DFT code's, of independent electrons on a 2×2×2 mesh, with the empty bands raised by HSE06's shift. Tauc's line is fitted where α is 100,000 to 400,000 per cm. The index is at 1550 nm, from that spectrum alone. The index leaves out the defects' absorption, below the Tauc gap or under 0.25 eV in r²SCAN. From that cut up to the foot of the range of Tauc's fit, or to 0.2 eV above the cut if that is higher, ε₂ is capped by a curve of Tauc's form, (1 − cut/E)², which is scaled to meet the spectrum there, so that ε₂ falls to zero with no step. That shape is a choice. The cut, and the share of ε₂ that the cap keeps, are the whole glass's. A nearly gapless cell's index can be a fifth from the others'. In plain r²SCAN this cell's gap is 0.68 eV at Γ, but 0.50 eV on the spectrum's mesh, so a gap at Γ overstates its band gap.", "check_against_measurements": "None of these values has been checked against measurements.", "atoms_in_the_cell": {"As": 26, "Te": 74}, "density_g_per_cm3": 5.413, "youngs_modulus_gpa": null, "mean_coordination": 2.4, "mean_bond_length_angstrom": 2.697, "formation_energy_ev_per_atom": 0.115, "static_dielectric_constant": 23.274, "refractive_index": 4.222, "tauc_gap_ev": 0.806, "bulk_modulus_gpa": null, "shear_modulus_gpa": null, "electronic_dielectric_constant": 15.408, "hse06_gap_between_levels_at_gamma_ev": 1.025, "failures": [], "structure_relaxed_by_dft": {"cubic_cell_side_angstrom": 15.175, "positions_angstrom": {"As": [[3.666, 13.45, 6.054], [0.092, 6.727, 7.356], [0.759, 14.602, 10.889], [0.583, 11.523, 5.809], [4.696, 3.549, 14.156], [12.702, 1.691, 9.403], [14.989, 9.45, 7.018], [12.079, 5.969, 5.356], [11.613, 2.561, 11.435], [6.478, 13.774, 12.414], [6.621, 6.487, 12.661], [1.562, 14.297, 5.044], [5.854, 3.621, 4.123], [9.524, 2.035, 6.542], [1.041, 12.447, 2.065], [5.984, 11.518, 4.595], [6.818, 10.512, 2.465], [15.17, 10.256, 9.352], [0.358, 10.551, 3.503], [3.37, 4.569, 7.294], [13.074, 9.771, 12.247], [14.928, 7.263, 14.063], [2.311, 1.466, 4.297], [12.519, 9.748, 6.607], [11.268, 8.431, 13.329], [2.582, 9.043, 0.735]], "Te": [[14.371, 8.056, 10.618], [2.585, 10.235, 9.719], [11.447, 10.965, 10.511], [7.086, 2.598, 14.967], [1.64, 10.581, 12.39], [0.143, 13.281, 8.672], [2.349, 13.234, 12.489], [12.966, 1.157, 13.197], [13.546, 13.994, 11.834], [12.695, 7.611, 0.218], [4.515, 13.268, 3.253], [2.792, 9.537, 3.321], [11.646, 3.865, 15.081], [1.318, 6.726, 0.906], [5.283, 8.277, 11.23], [7.366, 1.59, 7.977], [12.959, 1.728, 4.351], [6.337, 1.706, 2.337], [0.285, 0.32, 7.001], [6.061, 7.075, 3.375], [12.861, 12.106, 5.454], [2.174, 5.113, 12.702], [9.023, 7.704, 8.128], [3.441, 1.475, 12.978], [5.337, 4.377, 11.745], [5.702, 10.269, 13.123], [6.767, 9.144, 7.246], [10.31, 1.844, 3.306], [8.096, 13.282, 8.002], [10.87, 14.944, 6.418], [12.351, 11.192, 1.688], [4.7, 1.582, 5.443], [0.931, 3.8, 10.553], [10.928, 1.279, 0.63], [11.233, 6.295, 11.808], [5.036, 7.371, 6.03], [11.501, 12.031, 14.337], [6.618, 4.279, 7.726], [3.105, 10.888, 6.457], [0.844, 4.043, 6.479], [2.97, 1.166, 1.75], [8.934, 14.274, 11.506], [4.007, 14.486, 8.524], [3.906, 5.082, 3.286], [4.676, 12.204, 0.625], [5.507, 6.583, 15.034], [9.527, 5.095, 13.601], [14.332, 3.218, 2.501], [8.982, 10.032, 11.204], [7.851, 13.301, 5.16], [6.044, 14.518, 14.897], [13.912, 13.674, 1.669], [9.45, 5.727, 5.364], [8.334, 12.544, 1.651], [2.996, 2.73, 9.15], [10.371, 12.236, 3.553], [8.736, 11.294, 13.793], [8.066, 5.647, 9.692], [12.595, 8.39, 4.357], [8.413, 8.954, 3.984], [5.681, 12.36, 8.969], [5.374, 0.702, 11.222], [0.302, 6.209, 4.823], [11.585, 14.528, 9.065], [3.022, 6.803, 8.559], [9.84, 4.911, 2.75], [9.59, 7.753, 1.74], [7.405, 8.684, 14.94], [14.683, 4.731, 13.49], [11.219, 3.355, 8.016], [0.275, 1.168, 0.925], [0.528, 10.629, 0.2], [9.098, 1.89, 11.576], [12.564, 6.704, 7.838]]}}, "notes_on_the_results": {"why_null": "Values of youngs_modulus_gpa, bulk_modulus_gpa and shear_modulus_gpa that aren't known to be sound are left out."}, "run_times": ["melt and quench on a learned NEP in LAMMPS, and an anneal on PET-MAD-S 1.6, of which only 4 hot melts are used here, 6 runs (100 atoms): 922 to 1,618 s each on 4 vCPUs (AMD EPYC).", "r²SCAN+rVV10 dynamics in the DFT code, for one of a quench's four stages, 16 runs (100 atoms): 152 to 244 s each on one H100.", "r²SCAN+rVV10 relaxation, 4 runs (100 atoms): 157 to 315 s each on 8 vCPUs (AMD EPYC).", "r²SCAN optical spectrum and HSE06 levels in the DFT code, 4 runs (100 atoms): 246 to 552 s each on 16 vCPUs (Intel Xeon).", "r²SCAN+rVV10 elastic constants in the DFT code, with the ions' moves proposed by the learned potential PET-MAD-S 1.6, 4 runs (100 atoms): 192 to 372 s each on 16 vCPUs (AMD EPYC).", "r²SCAN response to a field in the DFT code, 3 runs (100 atoms): 23 to 39 s each on one H100.", "r²SCAN+rVV10 force constants in the DFT code, along moves proposed by the learned potential PET-MAD-S 1.6, 3 runs (100 atoms): 229 to 250 s each on 16 vCPUs (AMD EPYC, Intel Xeon)."]}